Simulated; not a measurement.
{"formula": "NaAs", "space_group": "P2_1/c", "property": "electric field gradients and quadrupole couplings", "method": {"name": "r²SCAN", "program": "dft", "known_error": "In our tests on 74 crystals, 83 quadrupole couplings of various elements lay typically 10% from the measured ones, and within 25% four times in five, though small ones can be far off."}, "notes": ["The gradients are for atoms at rest. Vzz is the tensor's principal value of largest size. A coupling is the size of eQVzz/h, for the isotope's tabulated quadrupole moment Q (Stone, IAEA, INDC(NDS)-0833, 2021). A site's number counts its element's sites in the structure's order."], "values": {"sites": {"Na1": {"Vzz_1e21_V_per_m2": 0.34, "asymmetry": 0.2, "isotope": "23Na", "quadrupole_coupling_size_MHz": 0.843, "highest_NQR_line_MHz": 0.424}, "Na2": {"Vzz_1e21_V_per_m2": 0.65, "asymmetry": 0.42, "isotope": "23Na", "quadrupole_coupling_size_MHz": 1.63, "highest_NQR_line_MHz": 0.84}, "As1": {"Vzz_1e21_V_per_m2": -27.3, "asymmetry": 0.59, "Vzz_axis": "at 87° to its shortest bond (to As)", "isotope": "75As", "quadrupole_coupling_size_MHz": 205, "highest_NQR_line_MHz": 108}, "As2": {"Vzz_1e21_V_per_m2": -27.6, "asymmetry": 0.61, "Vzz_axis": "at 86° to its shortest bond (to As)", "isotope": "75As", "quadrupole_coupling_size_MHz": 207, "highest_NQR_line_MHz": 110}}}, "structure": {"cell": {"a": 6.226, "b": 5.848, "c": 11.52, "beta": 116.74}, "sites": [["Na", "4e", 0.2193, 0.11, 0.3301], ["Na", "4e", 0.2348, 0.6627, 0.5323], ["As", "4e", 0.3138, 0.161, 0.619], ["As", "4e", 0.3188, 0.6068, 0.2888]], "relaxed_in": "r²SCAN", "starting_structure": "a calculated one from the Materials Project"}, "ground_state": {"method": "r²SCAN", "program": "dft", "energy_above_hull_meV_per_atom": 0, "magnetic_order": "none"}, "notes_on_the_results": {"notes": ["By Löwdin's projections, As1's p orbital along the axis of Vzz holds 1.68 electrons, and the two across it 1.09 each on average; As2's p orbital along the axis of Vzz holds 1.69 electrons, and the two across it 1.11 each on average. These counts move charge from anions to cations, so they compare only between sites with like neighbours, and to about 0.03 electron. In our tests such counts followed large changes of a gradient, but not always those of about 10%.", "The remaining notes are on the crystal's structure and ground state.", "At its size, the gap in r²SCAN is typically 20 to 40% too narrow, by our tests, and can be under half the real one."]}, "run_times": {"this_property": ["r²SCAN single point with electric field gradients (16 atoms, 120 k-points): 8 s on 16 vCPUs (AMD EPYC).", "r²SCAN single point (16 atoms, 120 k-points): 16 s on 16 vCPUs (AMD EPYC).", "Together these used 6.4 vCPU-minutes."]}}